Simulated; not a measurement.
{"formula": "Ba3MgTa2O9", "space_group": "P-3m1", "property": "point defect", "of": {"defect": "Li on Mg's site"}, "method": {"name": "HSE06 supercell at one k-point, with the atoms held where r²SCAN left them after a search in PBEsol, and corrected for its size", "program": "VASP 6.6.1, with our DFT code for the band gap and the permittivities, and pydefect 0.10.1 for the correction", "known_error": "Only two deep acceptors' levels were checked, which were 0.06 and 0.13 eV deeper than measured; it binds localised holes less deeply than our study in r²SCAN, by up to 2 eV in the widest gaps."}, "notes": ["Charges from +3 to −1 were calculated, in a supercell of 90 atoms whose images lie 10.0 Å apart. There, at one mean-value k-point, away from Γ, VASP relaxed 15 defect structures with PBEsol, and then, with r²SCAN, the best at each charge that the defect held. A relaxation stops, often at its first step in the second functional, once it is predicted to gain under 4 meV more in the first or 8 meV in the second, and that gain is counted. One that runs out of steps may have up to 50 meV left. The size correction (after Kumagai and Oba) uses a static permittivity of 23 to 30 by axis.", "Only the nearest neighbours are listed, so longer bonds may be left out.", "In such a compound of Ta, HSE06's gap may be too wide as well as too narrow, and the levels' depths err with it.", "The remaining notes are on the crystal's structure and ground state.", "In a wide-gap oxide of Ti, V, Nb, Ta, Mo or W, the gap in r²SCAN is typically 0 to 15% below the measured edge of absorption, by our tests."], "caution": "Some of these results are doubtful; see the notes after them.", "structure": {"cell": {"a": 5.781, "c": 7.103}, "sites": [["Ba", "1a", 0, 0, 0], ["Ba", "2d", "1/3", "2/3", 0.3363], ["Mg", "1b", 0, 0, 0.5], ["Ta", "2d", "1/3", "2/3", 0.823], ["O", "3e", 0.5, 0, 0], ["O", "6i", 0.1719, 0.8281, 0.6752]], "relaxed_in": "r²SCAN", "starting_structure": "a measured one from the Crystallography Open Database"}, "values": {"host_band_gap_eV": 4.86, "stable_charges": null, "transition_levels": [{"charges": "+2/-1", "above_valence_band_eV": null, "below_conduction_band_eV": null}]}, "ground_state": {"method": "r²SCAN", "program": "our DFT code", "energy_above_hull_meV_per_atom": 0, "magnetic_order": "none"}, "notes_on_the_results": {"notes": ["VASP then ran HSE06 on four of the defect's structures and on the perfect cell, with the atoms held. Those are the states that were stable in r²SCAN or might become so, and the hybrid hasn't tested any other charge. The valence-band top is the perfect cell's highest level, moved by r²SCAN's step from its k-point to the true top, and the gap of 4.9 eV is HSE06's by our DFT code. These values leave out spin–orbit coupling, which narrows the ground state's gap by 0.09 eV.", "The study in r²SCAN has these doubts. The closed shell at a charge of +1 came out unstable beside a stable open one, from whose structure it wasn't started. So a lower form or spin of it may have been missed, and its energy and levels aren't settled. By this method a hole also traps itself in the perfect crystal, by 0.50 eV, so no more than the rest of its depth binds it to the defect. The hybrid ran only on its structures, so a level beside a charge of +1 isn't settled here either.", "As the Fermi level rises through the gap, the defect's charge seems to go from +2 to −1. (+2/−1) isn't settled, and came out 0.69 eV above the valence-band top and 4.16 eV below the conduction-band bottom. It takes more than one electron at once (negative U), and there the charge +1 lies 0.71 eV higher and 0 lies 0.25 eV higher.", "Counting from the valence-band top, the study from r²SCAN's energies, in the same gap, has (+2/0) at 0.60 eV; (0/−1) at 0.67 eV. That study's energy at a charge of 0 isn't plain r²SCAN's, whose self-interaction tends to spread a carrier. The trapped hole's energy is taken from its orbital, as calculated in the same structure without that carrier. Not all of that study's levels are settled.", "At a charge of −1, it has 6 O at 2.12 to 2.23 Å, where Mg had 6 O at 2.12 Å. At a charge of +2, with one unpaired electron and 88% of the atoms' spin on two O, it has 4 O at 1.90 to 2.00 Å, where Mg had 6 O at 2.12 Å (of which 2 O are now 2.34 to 2.44 Å away), and lies 0.5 Å off the site, and one O atom has moved 1.6 Å off its site, and two O have formed a bond of 1.37 Å.", "At a charge of +2, HSE06 leaves a force of 2.3 eV/Å, net of any in the perfect cell, on an atom, so that state might gain up to some tenths of an eV by relaxing. With self-interaction taken out, the study in r²SCAN traps a hole 0.67 eV from the valence-band top, at a charge of 0. Methods can differ by half an eV or more on such a carrier, even on one structure."]}, "run_times": {"this_property": ["Our DFT code, r²SCAN single point (15 atoms, 4×4×4 k-mesh): 9 s on 4 vCPUs (AMD EPYC).", "Our DFT code, HSE06 single point with band energies (15 atoms, 36 k-points, bands at 1 k-point): 26 s on 16 vCPUs (AMD EPYC).", "Our DFT code, r²SCAN single point with band energies (15 atoms, 100 k-points, bands at 4 k-points): 12 s on 4 vCPUs (AMD EPYC).", "Our DFT code, r²SCAN DFPT Γ-point phonons, permittivity and Born charges with their ground state (15 atoms, 4×4×4 k-mesh, further k-points of its own for the field's response): 30 s on 16 vCPUs (AMD EPYC).", "pydefect, finite-size charge corrections, 23 runs: 2 to 4 s each on 4 vCPUs, summing to 61 s.", "Its runs, timed or not, include those on the perfect crystal, and the semilocal search for the defect's structures."]}}